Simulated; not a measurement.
{"formula": "Cu7Ag", "space_group": "Fmmm", "property": "Bader charges", "method": {"name": "r²SCAN, with Bader's analysis of the density", "program": "our DFT code", "known_error": "In our tests on over 100 crystals, our DFT code's and VASP's mean charges of an element differed by 0.01 e in the median, and by about 0.3 e at most, in perchlorates, where our DFT code's match a calculation with all the electrons."}, "notes": ["A Bader charge is not an oxidation state: in a salt it's usually smaller, and in an alloy it also counts how the atoms share the space.", "Our own script averages the atoms' charges, and gives any maximum of the density on a bond between two like atoms of a non-metal or metalloid to those atoms.", "Electrons between the atoms, as in an electride, count as an atom's unless the density has a maximum there."], "structure": {"cell": {"a": 5.172, "b": 7.283, "c": 10.367}, "sites": [["Cu", "4a", 0, 0, 0], ["Cu", "8i", 0, 0, 0.2437], ["Cu", "16j", 0.25, 0.25, 0.1302], ["Ag", "4b", 0, 0, 0.5]], "relaxed_in": "r²SCAN", "starting_structure": "a calculated one from the Open Quantum Materials Database"}, "values": {"mean_charges_e": {"Cu": 0.03, "Ag": -0.18}, "mean_basin_volumes_Å3": {"Cu": 11.8, "Ag": 15.2}}, "ground_state": {"method": "r²SCAN", "program": "our DFT code", "energy_above_hull_meV_per_atom": 60, "magnetic_order": "none"}, "notes_on_the_results": {"notes": ["The remaining notes are on the crystal's structure and ground state.", "Another structure of this formula, one from OQMD in space group Pmmm, lies 10 meV per atom below the crystal."]}, "run_times": {"this_property": ["Our DFT code, r²SCAN single point with Bader charges (8 atoms, 1,024 k-points): 44 s on 4 vCPUs (AMD EPYC)."]}}